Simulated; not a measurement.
{"formula": "Ag2MgSiSe3S", "space_group": "Cm", "property": "Seebeck coefficient against doping and temperature", "of": {"carriers": "holes"}, "method": {"name": "Boltzmann equation at a constant relaxation time, on r²SCAN's bands with spin–orbit coupling", "program": "The DFT code and BoltzTraP2 26.3.1", "known_error": "In our only tests with gaps over 1 eV in r²SCAN, on three oxides and TiCoSb, whose gaps reach 2.2 eV, it fell short of all 14 measured coefficients, typically by a third."}, "notes": ["BoltzTraP2 interpolated the bands from 320 k-points that symmetry leaves distinct, and misses further points near the edges by about 1 meV.", "Each mass is that of one parabolic band with as many holes and the same conductivity or Seebeck coefficient.", "The values without an axis are for grains of all orientations side by side. In so low a symmetry the axes are the conductivity's principal ones, which are found anew at each doping and temperature.", "While one sign of carrier conducts, the coefficient depends on how the relaxation time changes with energy, and not on its length. The second set of values has scattering in proportion to the density of states, which in doped crystals missed measurements by more, nearly always falling short, and sometimes had the wrong sign.", "The highest power factor is sought among the dopings of 10¹⁷ to 10²¹ per cm³ that give the coefficient the carriers' own sign, and leave the Fermi level within 0.5 eV of the gap.", "Doping only moves the Fermi level in the static crystal's bands, which is crude at 10²¹ per cm³. Phonon drag and polarons are left out, and whether the crystal can be so doped or so heated isn't calculated.", "The remaining notes are on the crystal's structure and ground state.", "r²SCAN puts Cu's and Ag's filled d levels too high, so such a compound's gap is typically 0.6 to 1.1 eV too narrow, and can close."], "caution": "Some of these results are doubtful; see the notes after them.", "structure": {"cell": {"a": 7.998, "b": 8.095, "c": 7.183, "beta": 123.52}, "sites": [["Ag", "4b", 0, 0.2327, 0], ["Mg", "2a", 0.4898, 0, 0.482], ["Si", "2a", 1.0006, 0, 0.4858], ["Se", "2a", 0.6573, 0, 0.2548], ["Se", "4b", 0.1082, 0.2273, 0.7121], ["S", "2a", 0.1167, 0, 0.2787]], "relaxed_in": "r²SCAN", "starting_structure": "a calculated one from the Open Quantum Materials Database"}, "values": {"net_doping_per_cm3": [1e+18, 1e+19, 1e+20, 1e+21], "seebeck_coefficient_microvolt_per_K": {"300 K": [575, 379, 200, 69], "600 K": [686, 488, 294, 124], "900 K": [739, 543, 346, 161]}, "seebeck_coefficient_with_scattering_by_density_of_states_microvolt_per_K": {"300 K": [484, 289, 119, 19], "600 K": [599, 401, 211, 58], "900 K": [583, 466, 271, 98]}, "seebeck_coefficient_by_axis_microvolt_per_K": {"best conducting": {"300 K": [576, 380, 201, 69], "600 K": [683, 485, 291, 116], "900 K": [730, 533, 336, 147]}, "second": {"300 K": [564, 368, 185, 50], "600 K": [671, 473, 280, 124], "900 K": [739, 545, 349, 177]}, "third": {"300 K": [618, 424, 257, 105], "600 K": [752, 554, 358, 170], "900 K": [789, 597, 399, 203]}}, "conductivity_over_relaxation_time_1e18_per_ohm_m_s": {"300 K": [0.027, 0.27, 2.5, 19], "600 K": [0.021, 0.21, 2.1, 17], "900 K": [0.017, 0.17, 1.6, 14]}, "conductivity_over_relaxation_time_by_axis_1e18_per_ohm_m_s": {"best conducting": {"300 K": [0.055, 0.55, 5.2, 41], "600 K": [0.043, 0.43, 4.2, 34], "900 K": [0.033, 0.33, 3.3, 27]}, "second": {"300 K": [0.022, 0.21, 2.0, 12], "600 K": [0.015, 0.15, 1.4, 10], "900 K": [0.011, 0.11, 1.1, 9.3]}, "third": {"300 K": [0.0039, 0.039, 0.4, 6.0], "600 K": [0.0051, 0.051, 0.52, 5.8], "900 K": [0.0054, 0.054, 0.54, 5.5]}}, "undoped_seebeck_coefficient_microvolt_per_K": {"900 K": -568}, "undoped_seebeck_coefficient_with_scattering_by_density_of_states_microvolt_per_K": {"900 K": -738}, "undoped_seebeck_coefficient_by_axis_microvolt_per_K": {"best conducting": {"900 K": -391}, "second": {"900 K": -644}, "third": {"900 K": -715}}, "undoped_conductivity_over_relaxation_time_1e18_per_ohm_m_s": {"900 K": 0.0018}, "undoped_conductivity_over_relaxation_time_by_axis_1e18_per_ohm_m_s": {"best conducting": {"900 K": 0.002}, "second": {"900 K": 0.0018}, "third": {"900 K": 0.0015}}, "undoped_carriers_of_each_sign_per_cm3": {"900 K": 1.3e+16}, "fermi_level_below_the_valence_band_top_eV": {"300 K": [-0.1, -0.04, 0.03, 0.15], "600 K": [-0.28, -0.16, -0.03, 0.13], "900 K": [-0.48, -0.3, -0.12, 0.09]}, "conductivity_mass_in_electron_masses": {"300 K": [1.1, 1.1, 1.1, 1.4], "600 K": [1.3, 1.3, 1.4, 1.7], "900 K": [1.7, 1.7, 1.7, 2.0]}, "seebeck_mass_in_electron_masses": {"300 K": [1.9, 1.9, 2.1, 2.4], "600 K": [2.2, 2.2, 2.3, 2.4], "900 K": [2.3, 2.3, 2.3, 2.3]}, "highest_power_factor_over_relaxation_time_1e10_W_per_m_K2_s": {"300 K": 12, "600 K": 27, "900 K": 37}, "doping_at_that_power_factor_per_cm3": {"300 K": 3e+20, "600 K": 6e+20, "900 K": 8e+20}, "seebeck_coefficient_at_that_power_factor_microvolt_per_K": {"300 K": 129, "600 K": 157, "900 K": 176}, "gap_of_these_bands_eV": 1.35}, "ground_state": {"method": "r²SCAN", "program": "dft", "energy_above_hull_meV_per_atom": 54, "magnetic_order": "none"}, "notes_on_the_results": {"notes": ["The bands have a gap of 1.35 eV, against a gap of 1.36 eV without spin–orbit coupling.", "Within 0.3 eV of their top, the valence bands have maxima at the zone-boundary point k = (1, 0, −0.5) (one valley), at Γ (one valley, 0.07 eV lower) and at Γ (one valley, 0.18 eV lower). Here k is in the reciprocal axes of the conventional cell. Valleys with a barrier of under 15 meV between them count as one.", "At 900 K and light doping, the undoped crystal's own electrons and holes shrink the second set's values, which then hang on the gap.", "The undoped values hang on the gap, and the coefficient above all on the assumption that electrons and holes have the same relaxation time. At 900 K they hold only for a perfect crystal, since a real one's defects can outnumber so few carriers. At 900 K the coefficient can be tens of μV/K off, since the sums count no state over 18 kT from the Fermi level. At 300 and 600 K the gap is too wide for the sums to give them."]}, "run_times": {"this_property": ["r²SCAN+SOC single point with band energies, 4 runs (8 atoms, 60 k-points): from 11 s (bands at 5 k-points) to 38 s (bands at 177 k-points) on 16 vCPUs (AMD EPYC), summing to 95 s.", "BoltzTraP2, band interpolation and Boltzmann transport (8 atoms, 10 bands, 320 irreducible k-points): 22 s on 4 vCPUs (AMD EPYC).", "BoltzTraP2, band interpolation and search for valleys (8 atoms, 10 bands, 320 irreducible k-points): 18 s on 4 vCPUs (AMD EPYC).", "Together these used 28 vCPU-minutes."]}}